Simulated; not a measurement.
{"material": "amorphous SiO₂/largely crystalline HfO₂ with an oxide layer of 75% Ge and 25% Dy", "family": "dipole layers between amorphous silica and largely crystalline hafnia", "design": {"dopant": "Dy", "codopant": "Ge", "share": 75}, "added_cations_1e14_per_cm2": {"Dy": 1.81, "Ge": 5.44}, "method": "Learned potentials made this structure. NEP89 quenched the two films, and PET-MAD relaxed them, and then, with every mass set to 25 u, melted the middle of the stack at 5000 K, held it at 3200 K for 4.5 ps, cooled it to 1400 K in 9 ps and then to 100 K, and relaxed it. r²SCAN in our DFT code at 500 eV (PAW, Γ point, dipole correction) then relaxed it for up to 12 steps, towards 0.12 eV/Å. Atoms tagged 0 stayed where the potentials put them, and those tagged 2 moved as one body. The undoped stacks' and crystalline oxides' values were calculated beforehand in our DFT code, with the same PAW files. A threshold shift is the vacuum step of a blank, which is the same stack with a layer of HfO₂, less this stack's. The learned potential is poor for open 4f shells, so it melted Y in place of Dy, and only the DFT relaxation tells the two apart. There Dy is trivalent, with its 4f electrons held in the core, so their levels are left out of the gap.", "check_against_measurements": "This method missed its check: for six elements, differences between mean shifts were 0.32 V off, where 0.25 was allowed and predicting no change gives 0.44. That supports a large change's direction, and not its size. The other quantities are unchecked. Measured with Dy alone, in other stacks: about −0.25 V from a 1 nm cap, of which an unknown share reached the interface (Van Elshocht et al., Journal of Vacuum Science and Technology B 27, 209, 2009). No measured shift was compared for Ge.", "limits": "There is no silicon channel, gate metal or fixed charge, and the layer was put at the interface by hand. The potentials have no explicit long-range electrostatics. PET-MAD's energies favour large dipoles more than r²SCAN's do, so it probably exaggerates differences between layers. The slab's free faces can set its gap. The melt's height is fixed by an assumed volume for each oxide, which the added thickness mostly repeats.", "note": "This is one small glass. Its step scatters from glass to glass by 0.6 to 1.2 V, depending on the layer, so only the mean of many is a prediction. A state's shares are as our DFT code divides it among the atoms, and another division would give other shares.", "caution": "Some of these results are doubtful; see the notes after them.", "zero_of_the_shifts": "The blank only adds HfO₂ to HfO₂, which should shift nothing, yet its vacuum step lies 0.26 ± 0.05 V from that of the stack with no layer, for an unknown cause. So the zero of these shifts is unsure by about that much, and those from the blank were mostly more negative than the measured ones. This layer's mean shift is negative from the blank and positive from the stack with no layer, so the calculation doesn't show which way it moves a threshold.", "threshold_shift_of_all_cells_V": {"mean": -0.14, "standard_error": 0.072, "cells": 127, "mean_from_the_stack_with_no_layer": 0.128}, "r2SCAN": {"vacuum_step_hafnia_less_silica_eV": -1.065, "slab_gap_eV": 3.924, "highest_filled_state_shares": {"O": 0.95, "Si": 0.0, "Hf": 0.05, "Ge": 0.0, "Dy": 0.0}, "lowest_empty_state_shares": {"O": 0.6, "Si": 0.03, "Hf": 0.09, "Ge": 0.25, "Dy": 0.02}, "threshold_shift_V": 0.297, "largest_force_left_eV_per_angstrom": 0.111, "dopants": {"Dy": {"effective_coordination_number": 4.86, "oxygen_bond_angstrom": 2.27, "share_of_its_oxygens_on_Si": 0.18, "share_of_its_oxygens_on_Hf": 0.55}, "Ge": {"effective_coordination_number": 4.17, "oxygen_bond_angstrom": 1.777, "share_of_its_oxygens_on_Si": 0.36, "share_of_its_oxygens_on_Hf": 0.45}}, "Si_O_Si_bridges": 43, "oxygens_on_one_Si": 10, "O_O_bonds": 0}, "structure_from_the_learned_potentials": {"cell_angstrom": [10.5, 10.5, 29.0], "elements": "O Si Si O O Si Si O O Si O O O O O O Si Si O O O O O Si O O O O O Si O O Si Si Si O O O O O Si O Si O O Si O Si O O O O O O Si Si Si O Si O Si O O O O O Si Si Si O O O O O Hf O O O O O Hf O Hf O Hf O O O O Hf O O O O O Hf O Hf Hf O Hf O O Hf Hf O O O O Hf O O Hf O O Hf Hf O Hf Hf O Hf Hf O O O Hf O O O O Hf O Hf O O Hf Hf O O O O O O O O O O O O O O Ge O Ge Ge Ge O Ge O O O Dy O O Ge Dy", "tags": "10001001011011011111001100001111101001110010110010011001110010110010011122221221212122121122222112222121121211221221121211111121211221122211111111111111111111111111111", "positions_angstrom": [[2.044, 3.137, 10.795], [0.858, 0.258, 6.472], [0.683, 7.931, 6.124], [0.767, 7.976, 7.755], [0.128, 4.048, 12.142], [5.648, 7.048, 6.379], [1.409, 3.101, 6.538], [5.892, 8.141, 11.717], [6.904, 7.275, 5.327], [5.5, 4.838, 13.962], [8.458, 2.249, 12.602], [8.52, 2.298, 8.0], [4.868, 3.401, 14.254], [5.914, 1.486, 12.834], [2.857, 6.079, 7.844], [3.257, 1.33, 9.544], [3.449, 5.85, 12.234], [5.201, 1.815, 14.281], [8.321, 7.752, 11.156], [1.77, 9.492, 10.158], [10.346, 3.455, 6.279], [1.143, 9.414, 5.59], [2.541, 4.7, 12.916], [7.4, 8.57, 12.173], [4.306, 6.373, 5.723], [8.108, 4.556, 6.778], [7.948, 8.412, 7.411], [8.141, 2.042, 5.527], [5.114, 9.131, 14.321], [7.954, 2.829, 9.432], [8.37, 4.957, 12.181], [2.906, 5.925, 10.702], [5.279, 8.349, 10.236], [8.178, 8.204, 5.791], [7.306, 1.279, 11.994], [1.36, 10.481, 7.995], [1.685, 6.778, 5.597], [3.822, 4.1, 9.144], [4.211, 9.52, 10.356], [7.649, 10.193, 12.118], [8.206, 0.493, 6.08], [6.148, 6.028, 7.527], [9.598, 4.759, 11.129], [6.993, 0.261, 7.175], [2.986, 7.846, 15.74], [2.984, 0.03, 10.534], [1.627, 2.932, 8.124], [8.802, 3.104, 6.604], [9.955, 8.685, 9.535], [5.395, 8.51, 7.108], [6.852, 3.969, 9.03], [9.229, 3.635, 10.028], [4.78, 6.954, 9.532], [9.749, 0.4, 6.595], [2.838, 5.842, 6.25], [2.724, 2.871, 9.361], [9.201, 7.276, 9.902], [6.464, 9.126, 9.41], [6.639, 9.308, 7.844], [1.596, 1.596, 5.904], [1.632, 3.52, 12.295], [2.412, 4.269, 5.965], [2.793, 0.498, 12.052], [7.278, 1.716, 10.402], [9.667, 7.594, 5.601], [8.064, 9.692, 5.086], [3.646, 5.758, 9.256], [0.899, 9.18, 8.846], [7.376, 5.182, 8.096], [8.319, 6.275, 8.909], [10.214, 6.128, 10.522], [5.007, 5.355, 12.488], [4.409, 6.474, 22.103], [4.079, 8.224, 23.914], [2.931, 9.974, 23.488], [6.888, 4.724, 23.868], [0.883, 1.222, 19.906], [9.332, 8.227, 23.911], [6.931, 9.977, 21.908], [8.059, 3.836, 18.645], [0.267, 1.224, 22.382], [0.741, 3.753, 17.68], [5.524, 4.723, 22.389], [6.877, 1.546, 18.096], [2.934, 2.974, 23.486], [1.636, 4.729, 23.864], [4.3, 6.427, 17.664], [6.937, 6.468, 21.906], [7.723, 8.072, 13.683], [4.874, 1.032, 18.423], [4.407, 2.974, 22.095], [4.405, 9.977, 22.103], [9.658, 6.478, 22.098], [1.634, 1.224, 23.854], [9.331, 4.729, 23.914], [1.673, 9.783, 19.769], [2.644, 7.911, 19.358], [8.187, 6.474, 23.491], [5.522, 1.226, 22.393], [9.329, 1.22, 23.91], [8.185, 2.975, 23.496], [2.7, 4.99, 19.385], [1.681, 2.978, 21.902], [4.553, 4.525, 18.665], [8.402, 6.539, 14.866], [6.937, 2.975, 21.91], [9.012, 10.063, 15.859], [9.657, 2.978, 22.106], [6.77, 6.456, 18.727], [1.538, 3.25, 19.403], [9.651, 9.974, 22.093], [6.89, 8.224, 23.86], [0.464, 5.169, 16.28], [1.681, 9.971, 21.901], [1.686, 6.474, 21.901], [7.223, 2.578, 19.955], [7.68, 7.712, 19.998], [4.076, 1.229, 23.914], [4.482, 8.294, 18.659], [2.933, 6.473, 23.489], [5.711, 4.315, 20.189], [7.398, 2.925, 16.704], [1.075, 6.475, 19.565], [8.71, 2.531, 15.035], [0.369, 4.648, 20.276], [7.472, 7.464, 16.251], [0.272, 4.728, 22.387], [2.407, 5.044, 15.8], [1.638, 8.226, 23.858], [9.232, 6.49, 19.285], [0.329, 8.287, 20.308], [8.185, 9.974, 23.49], [6.888, 1.228, 23.869], [9.315, 0.301, 18.655], [3.551, 10.205, 19.132], [4.078, 4.72, 23.909], [0.271, 8.228, 22.383], [5.52, 8.225, 22.39], [6.219, 1.491, 15.528], [8.132, 9.247, 18.912], [5.662, 8.213, 20.212], [8.717, 1.357, 20.176], [5.595, 1.334, 20.228], [2.1, 9.516, 14.114], [3.77, 1.11, 14.585], [3.602, 2.642, 18.571], [1.496, 2.345, 13.382], [3.209, 7.288, 12.93], [10.256, 7.116, 15.282], [5.758, 3.923, 17.153], [8.696, 5.096, 16.627], [9.33, 1.768, 17.261], [3.618, 6.215, 16.048], [0.831, 0.698, 15.2], [8.687, 3.758, 13.538], [9.71, 1.169, 15.623], [3.563, 8.507, 14.124], [0.533, 9.82, 18.058], [2.248, 0.799, 13.743], [0.87, 6.651, 17.581], [9.795, 4.784, 14.481], [4.978, 5.994, 14.984], [6.786, 9.378, 15.674], [5.336, 9.673, 17.444], [7.124, 4.68, 14.33], [8.19, 5.547, 18.236], [0.728, 8.838, 16.03]]}, "structure_after_r2SCAN": {"cell_angstrom": [10.5, 10.5, 29.0], "elements": "O Si Si O O Si Si O O Si O O O O O O Si Si O O O O O Si O O O O O Si O O Si Si Si O O O O O Si O Si O O Si O Si O O O O O O Si Si Si O Si O Si O O O O O Si Si Si O O O O O Hf O O O O O Hf O Hf O Hf O O O O Hf O O O O O Hf O Hf Hf O Hf O O Hf Hf O O O O Hf O O Hf O O Hf Hf O Hf Hf O Hf Hf O O O Hf O O O O Hf O Hf O O Hf Hf O O O O O O O O O O O O O O Ge O Ge Ge Ge O Ge O O O Dy O O Ge Dy", "tags": "10001001011011011111001100001111101001110010110010011001110010110010011122221221212122121122222112222121121211221221121211111121211221122211111111111111111111111111111", "positions_angstrom": [[1.917, 3.199, 10.796], [0.858, 0.258, 6.472], [0.683, 7.931, 6.124], [0.767, 7.976, 7.755], [-0.028, 3.984, 12.2], [5.648, 7.048, 6.379], [1.409, 3.101, 6.538], [5.824, 8.123, 11.7], [6.904, 7.275, 5.327], [5.294, 4.828, 13.874], [8.222, 2.201, 12.736], [8.52, 2.298, 8.0], [4.714, 3.353, 14.054], [5.696, 1.386, 12.681], [2.857, 6.079, 7.844], [3.202, 1.369, 9.622], [3.278, 5.92, 12.185], [5.058, 1.774, 14.147], [8.279, 7.762, 11.158], [1.752, 9.492, 10.164], [10.346, 3.455, 6.279], [1.143, 9.414, 5.59], [2.36, 4.794, 12.891], [7.321, 8.553, 12.163], [4.306, 6.373, 5.723], [8.108, 4.556, 6.778], [7.948, 8.412, 7.411], [8.141, 2.042, 5.527], [4.914, 9.075, 14.356], [7.938, 2.818, 9.426], [8.19, 4.867, 12.098], [2.768, 5.993, 10.647], [5.223, 8.371, 10.228], [8.178, 8.204, 5.791], [7.166, 1.24, 11.969], [1.36, 10.481, 7.995], [1.685, 6.778, 5.597], [3.785, 4.118, 9.207], [4.189, 9.572, 10.37], [7.562, 10.172, 12.1], [8.206, 0.493, 6.08], [6.148, 6.028, 7.527], [9.499, 4.719, 11.148], [6.993, 0.261, 7.175], [2.7, 7.72, 15.671], [2.936, 0.048, 10.58], [1.627, 2.932, 8.124], [8.802, 3.104, 6.604], [9.963, 8.65, 9.547], [5.395, 8.51, 7.108], [6.852, 3.969, 9.03], [9.224, 3.598, 10.019], [4.726, 6.97, 9.534], [9.749, 0.4, 6.595], [2.838, 5.842, 6.25], [2.67, 2.9, 9.403], [9.185, 7.26, 9.934], [6.427, 9.126, 9.404], [6.639, 9.308, 7.844], [1.596, 1.596, 5.904], [1.51, 3.552, 12.308], [2.412, 4.269, 5.965], [2.683, 0.484, 12.096], [7.253, 1.71, 10.392], [9.667, 7.594, 5.601], [8.064, 9.692, 5.086], [3.598, 5.774, 9.268], [0.899, 9.18, 8.846], [7.376, 5.182, 8.096], [8.316, 6.269, 8.914], [10.149, 6.095, 10.594], [4.831, 5.404, 12.414], [4.07, 6.288, 22.08], [3.74, 8.037, 23.891], [2.592, 9.788, 23.465], [6.549, 4.538, 23.845], [0.466, 0.978, 19.91], [8.993, 8.04, 23.888], [6.592, 9.791, 21.886], [7.704, 3.754, 18.594], [-0.072, 1.038, 22.359], [0.388, 3.483, 17.626], [5.184, 4.537, 22.367], [6.353, 1.61, 18.025], [2.594, 2.787, 23.463], [1.297, 4.543, 23.841], [3.952, 6.265, 17.619], [6.598, 6.282, 21.884], [7.569, 8.04, 13.674], [4.518, 0.84, 18.436], [4.068, 2.788, 22.072], [4.066, 9.79, 22.081], [9.319, 6.291, 22.075], [1.295, 1.038, 23.831], [8.992, 4.543, 23.892], [1.409, 9.513, 19.745], [2.382, 7.681, 19.38], [7.848, 6.288, 23.468], [5.183, 1.04, 22.37], [8.99, 1.034, 23.887], [7.846, 2.789, 23.473], [2.36, 4.768, 19.347], [1.342, 2.792, 21.879], [4.187, 4.333, 18.549], [8.197, 6.552, 14.909], [6.598, 2.788, 21.887], [8.879, 9.983, 15.419], [9.318, 2.792, 22.083], [6.446, 6.445, 18.685], [1.196, 3.066, 19.353], [9.312, 9.788, 22.07], [6.551, 8.038, 23.837], [0.169, 5.004, 16.289], [1.342, 9.785, 21.878], [1.347, 6.287, 21.879], [6.809, 2.486, 19.896], [7.397, 7.633, 20.018], [3.737, 1.042, 23.891], [4.228, 8.104, 18.628], [2.594, 6.287, 23.466], [5.33, 4.161, 20.097], [7.078, 2.9, 16.649], [0.775, 6.273, 19.588], [8.646, 2.641, 15.14], [0.03, 4.442, 20.241], [7.245, 7.494, 16.271], [-0.067, 4.542, 22.364], [2.118, 4.883, 15.805], [1.299, 8.04, 23.835], [8.882, 6.351, 19.319], [0.021, 8.107, 20.287], [7.846, 9.787, 23.467], [6.548, 1.042, 23.846], [9.181, 0.216, 18.814], [3.255, 9.96, 19.12], [3.739, 4.534, 23.886], [-0.068, 8.041, 22.36], [5.18, 8.039, 22.367], [6.147, 1.475, 15.331], [7.965, 9.17, 18.999], [5.364, 8.079, 20.205], [8.319, 1.317, 20.151], [5.245, 1.145, 20.224], [1.924, 9.544, 14.156], [3.655, 1.09, 14.595], [3.249, 2.447, 18.506], [1.454, 2.388, 13.403], [3.032, 7.371, 12.841], [10.032, 7.076, 15.382], [5.428, 3.915, 16.998], [8.387, 5.055, 16.61], [8.855, 1.404, 17.249], [3.315, 6.082, 15.983], [0.674, 0.794, 15.261], [8.473, 3.774, 13.54], [9.482, 1.126, 15.579], [3.356, 8.48, 14.138], [0.348, 9.664, 18.003], [2.112, 0.816, 13.782], [0.569, 6.359, 17.647], [9.562, 4.857, 14.424], [4.681, 5.915, 14.918], [6.59, 9.391, 15.662], [5.088, 9.532, 17.445], [6.909, 4.702, 14.268], [7.84, 5.478, 18.217], [0.459, 8.908, 15.902]]}, "notes_on_the_results": {"known_limit": "Where our DFT code holds a lanthanide's 4f shell in the core, it uses pslibrary's PAW files with an added f projector. That projector was set by agreement with VASP, so a repeat in VASP isn't wholly independent. "}, "run_times": ["melt and quench of 2 cells with the learned potential PET-MAD, 64 runs (167 atoms): 2,056 to 4,812 s each on 4 vCPUs (AMD EPYC, Intel Xeon).", "r²SCAN relaxation in our DFT code, 127 runs (167 atoms): 103 to 2,742 s each on 16 vCPUs (AMD EPYC, Intel Xeon).", "HSE06 single point in our DFT code, 4 runs (167 atoms): 572 to 2,752 s each on 16 vCPUs (AMD EPYC, Intel Xeon)."]}